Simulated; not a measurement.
{"formula": "PdSnTe3", "space_group": "P2_1/m", "property": "electric field gradients and quadrupole couplings", "method": {"name": "r²SCAN+rVV10", "program": "our DFT code", "known_error": "In our tests on 74 crystals, 83 quadrupole couplings of various elements lay typically 10% from the measured ones, and within 25% four times in five, though small ones can be far off."}, "notes": ["The gradients are for atoms at rest. Vzz is the tensor's principal value of largest size. A coupling is the size of eQVzz/h, for the isotope's tabulated quadrupole moment Q (Stone, IAEA, INDC(NDS)-0833, 2021). A site's number counts its element's sites in the structure's order.", "Spin–orbit coupling is left out, which can move the gradients at and beside Sn and Te. In our tests it moved some heavy elements' by next to nothing, and Bi's in Bi₂Se₃ by over half.", "The gradient at Pd is what is left of large parts that cancel. In our repeats of gradients over 0.3 × 10²¹ V/m² that passed our other checks, our DFT code's and VASP's sizes differed by over a quarter at 3 of 36 sites of Pd and 12 of 55 of Pt."], "caution": "Some of these results are doubtful; see the notes after them.", "structure": {"cell": {"a": 6.916, "b": 4.072, "c": 10.466, "beta": 99.26}, "sites": [["Pd", "2e", 0.2475, 0.25, 0.496], ["Sn", "2e", 0.3133, 0.25, 0.8708], ["Te", "2e", 0.5589, 0.25, 0.3657], ["Te", "2e", 0.7506, 0.25, 0.939], ["Te", "2e", 0.95, 0.25, 0.6347]], "relaxed_in": "r²SCAN+rVV10", "starting_structure": "a calculated one from the Alexandria database"}, "values": {"sites": {"Pd": {"Vzz_1e21_V_per_m2": 1.88, "asymmetry": 0.33, "Vzz_axis": "at 58° to its shortest bond (to Te)", "isotope": "105Pd", "quadrupole_coupling_size_MHz": 30.1, "highest_NQR_line_MHz": 8.84}, "Sn": {"Vzz_1e21_V_per_m2": 3.56, "asymmetry": 0.6}, "Te1": {"Vzz_1e21_V_per_m2": 4.36, "asymmetry": 0.11}, "Te2": {"Vzz_1e21_V_per_m2": 7.86, "asymmetry": 0.31}, "Te3": {"Vzz_1e21_V_per_m2": 10.1, "asymmetry": 0.63}}}, "ground_state": {"method": "r²SCAN+rVV10", "program": "our DFT code", "energy_above_hull_meV_per_atom": 71, "magnetic_order": "none"}, "notes_on_the_results": {"notes": ["At Pd, a coarser mesh of k-points changes the gradient by 7%.", "By Löwdin's projections, Pd's d orbitals hold 9.16 electrons, and dxy + dx²−y² − (dxz + dyz)/2 − dz² is −0.03, with z along the axis of Vzz. These counts move charge from anions to cations, so they compare only between sites with like neighbours, and to about 0.03 electron. A positive imbalance makes Vzz more positive, but uneven p orbitals, which aren't counted, often outweigh it.", "At Sn, Te1, Te2 and Te3, a coarser mesh of k-points may change the gradient by up to a quarter, or by 0.04 × 10²¹ V/m² where it is small."]}, "run_times": {"this_property": ["Our DFT code, r²SCAN+rVV10 single point with electric field gradients, 2 runs (10 atoms): 33 s (648 k-points) and 80 s (1,320 k-points) on 16 vCPUs (Intel Xeon).", "Our DFT code, r²SCAN+rVV10 single point (10 atoms, 288 k-points): 19 s on 16 vCPUs (Intel Xeon).", "Together these used 35 vCPU-minutes."]}}